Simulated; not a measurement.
{"formula": "Rb2KUO4", "space_group": "C2/m", "property": "relaxed structure and formation energy", "method": {"name": "r²SCAN+U (U = 1 eV on uranium)", "program": "dft", "known_error": "On oxides and halides of Ce and uranium in our tests, it missed measured formation enthalpies by 0.04 eV per atom on average."}, "notes": ["A learned potential took the relaxation's first steps, and DFT finished it. No distortion of lower symmetry was looked for, except any that an order of spins or orbitals brings, so the crystal may be unstable against one.", "The values with spin–orbit coupling rest on a further run, with no atom moved and the spins started along c. All the others leave it out.", "The hull is built from a list of measured and predicted phases of these elements, in the same method. Most of those were relaxed by a learned potential and then loosely by DFT, which in a few left the potential's cell as it was.", "The energies of the metals with a U, and of O₂, F₂ and Cl₂, each have a shift that is fitted to measured formation enthalpies.", "A label such as O1 counts that element's sites, in the structure's order.", "The formation energy is relative to bcc Rb, bcc K, uranium's fitted energy and O₂'s fitted energy.", "Our list of phases has no other structure of this formula, so none was compared.", "The moments on uranium are the spins alone, without the orbital moment, which opposes the spin and is usually as large or larger. The real moments on uranium, and their order, may be quite different, or they may vanish.", "Uranium has no stable isotope, so this crystal is radioactive.", "Its gap is called direct or indirect in the zone of the magnetic cell, which is twice as large as the crystal's primitive cell and folds its bands.", "The formation energy isn't corrected for spin–orbit coupling.", "In our tests on UO₂, CeO₂ and CeF₃, the gap in r²SCAN+U was about 1 to 3 eV too narrow (against the measured gaps in Chen and Kaltsoyannis, J. Phys. Chem. C 126, 11426, 2022; Lukens et al., Chemical Science, 2023; and Itoh et al., Journal of Luminescence, 2009).", "With spin–orbit coupling a gap in r²SCAN+U is usually too narrow, so it needn't be nearer the real one than the gap without.", "r²SCAN+U can choose the wrong magnetic order, or give one to a crystal that really has none."], "caution": "Some of these results are doubtful; see the notes after them.", "structure": {"cell": {"a": 12.884, "b": 3.599, "c": 6.591, "beta": 103.33}, "sites": [["Rb", "4i", 0.262, 0, 0.7616], ["K", "2a", 0, 0, 0], ["U", "2d", 0, 0.5, 0.5], ["O", "4i", 0.0906, 0, 0.4125], ["O", "4i", 0.4026, 0, 0.2103]], "relaxed_in": "r²SCAN+U (U = 1 eV on uranium)", "before_relaxation": {"source": "a calculated one from the Alexandria database", "space_group": "C2/m", "cell": {"a": 13.036, "b": 3.631, "c": 6.675, "beta": 102.83}, "sites": [["Rb", "4i", 0.2586, 0, 0.7566], ["K", "2a", 0, 0, 0], ["U", "2d", 0, 0.5, 0.5], ["O", "4i", 0.0891, 0, 0.4126], ["O", "4i", 0.4032, 0, 0.2141]]}}, "values": {"formation_energy_eV_per_atom": -2.56, "energy_above_hull_meV_per_atom": 0, "band_gap_eV": 2.27, "gap_is_direct": true, "least_direct_gap_eV": 2.27, "density_g_per_cm3": 5.72, "volume_Å3_per_atom": 18.59, "magnetic_order": "antiferromagnetic", "kind_of_order_is_decided_in_this_method": true, "net_moment_μB_per_formula_unit": 0.0, "band_gap_with_spin_orbit_eV": 1.94, "dimensions_of_bonding": 3, "is_polar": false, "nearest_neighbours_Å": {"U–O": 2.03, "K–O": 2.7, "Rb–O": 2.8}, "neighbours": {"Rb": "6 O at 2.80 to 3.09 Å", "K": "6 O (2 at 2.70 and 4 at 2.75 Å)", "U": "6 O (2 at 2.03 and 4 at 2.29 Å, the nearest two 180° apart) [UO₆ octahedron, uneven bonds, angles 76 to 104°]", "O1": "2 U at 2.29 Å (104° apart), 1 K at 2.70 Å and 3 Rb (1 at 2.80 and 2 at 3.03 Å)", "O2": "1 U at 2.03 Å, 2 K at 2.75 Å and 3 Rb (2 at 2.82 and 1 at 3.09 Å)"}, "shortest_distances_of_other_pairs_Å": {"Rb–K": 3.59, "Rb–Rb": 3.6, "K–K": 3.6, "U–U": 3.6, "K–U": 3.75, "Rb–U": 3.85}, "lowest_mixture_of_other_formulas": [{"formula": "Rb3UO4", "space_group": "Cmmm", "share_of_atoms": 0.667, "formation_energy_eV_per_atom": -2.494, "structure_is_by_analogy": true}, {"formula": "K3UO4", "space_group": "P2/c", "share_of_atoms": 0.333, "formation_energy_eV_per_atom": -2.591, "structure_is_by_analogy": true}], "energy_above_that_mixture_meV_per_atom": -33}, "notes_on_the_results": {"notes": ["Through its 6 O, U shares edges with 2 U. That count leaves out Rb and K.", "Occupations of the f shells' natural orbitals, out of 1 for each spin, with U = 1 eV on uranium: U, majority 0.99, 0.34, 0.19, 0.17, 0.09, 0.08, 0.05 and minority 0.27, 0.16, 0.14, 0.08, 0.07, 0.05, 0.00. These 5f orbitals are found without spin–orbit coupling, which would mix them, so the real states are combinations of them.", "The electrons with a U may settle in several states, and this is the lowest that a search found in this cell."]}, "run_times": {"relaxation_and_ground_state": ["The learned potential PET-OMat, first guess at the structure, which DFT may not use (8 atoms): 10 s on 4 vCPUs (AMD EPYC).", "r²SCAN+U single point, 12 runs: from 11 s (8 atoms, 80 k-points, light settings) to 55 s (8 atoms, 144 k-points, spin-polarised, light settings) on 4 vCPUs (Intel Xeon), summing to 6.4 min.", "r²SCAN+U single point, 6 runs (spin-polarised): from 6 s (16 atoms, 40 k-points, light settings) to 53 s (32 atoms, 36 k-points, light settings) on 16 vCPUs, summing to 2.2 min.", "r²SCAN+U search for the lowest filling of the orbitals, 2 runs (spin-polarised, light settings): 10 s (8 atoms, 16 k-points) and 28 s (16 atoms, 12 k-points) on 4 vCPUs (Intel Xeon).", "r²SCAN+U relaxation (8 atoms, 80 k-points, spin-polarised, 6 steps): 48 s on 16 vCPUs (Intel Xeon).", "r²SCAN+U single point with band energies, 3 runs (16 atoms, spin-polarised): from 9 s (18 k-points, bands at 13 k-points) to 53 s (144 k-points, bands at 139 k-points) on 16 vCPUs, summing to 93 s.", "r²SCAN+U+SOC single point with band energies, 2 runs (16 atoms, 18 k-points): 74 s (bands at 13 k-points) and 19 min (with a search for the band edges over many further k-points) on 16 vCPUs.", "Together these used 7.2 vCPU-hours."]}}